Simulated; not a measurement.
{"formula": "Ga3AlAs4", "space_group": "P-43m", "property": "point defect", "of": {"defect": "As vacancy"}, "method": {"name": "r²SCAN supercell at one k-point, searched from several starting structures in PBEsol, corrected for its size, and set against HSE06's band edges, with the energies of the states that are stable or nearly so from a larger supercell of 96 atoms", "program": "VASP 6.6.1, with our DFT code for the band edges and the permittivity, and pydefect 0.10.1 for the correction", "known_error": "Seven anion vacancies' levels were 0.6 eV from measured ones on average; formation energies were 0.5 eV off for Schottky and Frenkel pairs, nearly all in halides, and a like calculation of neutral oxygen vacancies was 0.8 eV off; those tests had no larger supercell."}, "notes": ["The remaining notes are on the crystal's structure and ground state.", "The gap in r²SCAN is typically 20 to 30% too narrow, by our tests."], "caution": "Some of these results are doubtful; see the notes after them.", "structure": {"cell": {"a": 5.671}, "sites": [["Ga", "3c", 0, 0.5, 0.5], ["Al", "1a", 0, 0, 0], ["As", "4e", 0.2498, 0.2498, 0.2498]], "relaxed_in": "r²SCAN", "starting_structure": "an ordered model of a disordered alloy, made by putting other elements into a structure from the Materials Project or the Crystallography Open Database and relaxing it with the learned potential PET-OMat"}, "values": {"host_band_gap_eV": 1.66, "stable_charges": [3, 1, 0, -1, -3], "transition_levels": [{"charges": "+3/+1", "above_valence_band_eV": 0.08, "below_conduction_band_eV": 1.58}, {"charges": "+1/0", "above_valence_band_eV": 0.79, "below_conduction_band_eV": 0.87}, {"charges": "0/-1", "above_valence_band_eV": 0.83, "below_conduction_band_eV": 0.83}, {"charges": "-1/-3", "above_valence_band_eV": 1.37, "below_conduction_band_eV": 0.29}], "formation_energy_with_fermi_level_at_valence_band_top_eV": {"+3": 2.06, "+2": 2.26, "+1": 2.23, "0": 3.02, "-1": 3.84, "-2": 5.32, "-3": 6.58}, "formation_energy_with_fermi_level_in_mid_gap_eV": 3.01, "growth_for_these_energies": {"favours_the_defect": "most", "chemical_potentials_from_elements_at_0_K_eV": {"As": -0.91}, "in_equilibrium_with": ["elemental Ga", "solid AlAs from the Materials Project"]}, "opposite_growth": {"chemical_potentials_from_elements_at_0_K_eV": {"As": 0.0}, "in_equilibrium_with": ["elemental As"], "adds_to_formation_energy_eV": 0.91}, "unpaired_electrons": {"+3": 0, "+1": 0, "0": 1, "-1": 0, "-3": 0}, "capture_of_a_carrier": {"charge_before": 0, "captures": "electron", "zero_phonon_line_eV": 0.83, "relaxation_energy_eV": 0.56, "mean_phonon_energy_meV": 13, "huang_rhys_factor": 41.7, "classical_barrier_to_nonradiative_capture_eV": 0.03, "emission_peak_if_radiative_eV": null, "emission_width_at_300_K_eV": null}}, "ground_state": {"method": "r²SCAN", "program": "our DFT code", "energy_above_hull_meV_per_atom": 3, "magnetic_order": "none"}, "notes_on_the_results": {"notes": ["Charges from +3 to −3 were calculated, in a supercell of 48 atoms whose images lie 9.8 Å apart. There, at one mean-value k-point, away from Γ, VASP relaxed 20 defect structures with PBEsol, and then, with r²SCAN, the best at each charge that the defect held. A relaxation stops, often at its first step in the second functional, once it is predicted to gain under 4 meV more in the first or 8 meV in the second, and that gain is counted. One that runs out of steps may have up to 50 meV left. The size correction (after Kumagai and Oba) uses a static permittivity of 12.6.", "Aligned by the mean electrostatic potential, HSE06's valence-band top lies 0.18 eV below r²SCAN's, and its conduction-band bottom 0.20 eV above r²SCAN's, whose gap is 1.28 eV with the supercell's settings. Unless it is said below, a deep level stays put while those edges move, so its depth changes by that edge's shift.", "With r²SCAN, VASP also relaxed the states that are stable or nearly so in a larger supercell, of 96 atoms whose images lie 13.9 Å apart, and corrected them likewise. That changed their energies by −0.10 eV at +3, −0.12 eV at +2, −0.12 eV at +1, −0.19 eV at 0, −0.02 eV at −1, −0.07 eV at −2 and −0.16 eV at −3. The results include those changes, while the structures, the relaxation that follows a capture and any other state's energy are the first cell's. Counting from the valence-band top, the first cell alone gave (+3/+1) at 0.09 eV; (+1/−1) at 0.76 eV; (−1/−3) at 1.44 eV.", "The level (+3/+1) takes more than one electron at once (negative U), and there the charge +2 lies 0.11 eV higher. The level (−1/−3) takes more than one electron at once (negative U), and there the charge −2 lies 0.11 eV higher.", "At a charge of +3, its nearest Al (at first 2.45 Å away) moves about 0.5 Å outwards, and its 3 nearest Ga (at first 2.46 Å away) move about 0.5 Å outwards. At a charge of +1, its nearest Al (at first 2.45 Å away) moves about 0.35 Å inwards, and its 3 nearest Ga (at first 2.46 Å away) move by up to 0.5 Å outwards and 0.5 Å inwards. At a charge of 0, with one unpaired electron and 47% of the atoms' spin on two Ga, its nearest Al (at first 2.45 Å away) moves about 0.55 Å inwards, and its 3 nearest Ga (at first 2.46 Å away) move by up to 0.4 Å outwards and 0.4 Å inwards. At a charge of −1, its nearest Al (at first 2.45 Å away) moves about 0.35 Å inwards, and its 3 nearest Ga (at first 2.46 Å away) move about 0.4 Å inwards. At a charge of −3, one Al atom nearby moves 1.2 Å towards the site, and then has 3 Ga at 2.62 to 2.66 Å and 3 As at 2.81 to 2.84 Å.", "These energies put the crystal 3 meV per atom above its competing phases of other formulas, which is within the functional's error, so it is taken as level with them, which narrows the chemical potentials' range or fixes them.", "At a charge of 0 the defect can capture an electron from the conduction-band bottom, which frees 0.83 eV. The atoms then move, by 10.2 amu^½ Å in mass-weighted distance, and give 0.56 eV to phonons, so the emission peaks at 0.27 eV. By the forces that set off that motion, the phonons' mean energy is 13 meV, and so the Huang–Rhys factor is 42. That makes the band 0.20 eV wide at half its height in the cold, and 0.41 eV at 300 K. The two states' parabolas cross 0.03 eV up, which is the classical barrier to capture without light. Any error in HSE06's gap passes into these energies. Stiff modes rule the phonons' mean energy, so the Huang–Rhys factor is a lower bound. By these energies so much of what the capture frees goes to phonons that it would hardly give light, so its peak and width are only for information. In our tests in GaN, this method's emission peaks were 0.15 to 0.9 eV too low.", "That near the valence-band top, and at so high a charge, (+3/+1) may not lie in the gap at all, given the error of the correction for the cell's size. That near the conduction-band bottom, and at so high a charge, (−1/−3) may not lie in the gap at all, given the error of the correction for the cell's size.", "The size correction reaches 1.7 eV in the first supercell, so the energy at a charge of −3 is less sure. The level (+3/+1) lies inside r²SCAN's own valence band, and would leave the gap if it moved with that edge to HSE06's. The charge 0 is stable by only 0.02 eV, which is within this method's error, so it may not be stable at all. Only the nearest neighbours are listed, so longer bonds may be left out."]}, "run_times": {"this_property": ["Our DFT code, r²SCAN single point (8 atoms, 54 k-points): 5 s on 4 vCPUs (AMD EPYC).", "Our DFT code, HSE06 single point with band energies (8 atoms, 5×5×5 k-mesh, bands at 1 k-point): 34 s on 16 vCPUs (AMD EPYC).", "Our DFT code, r²SCAN single point with band energies (8 atoms, 5×5×5 k-mesh, bands at 4 k-points): 5 s on 4 vCPUs (AMD EPYC).", "Our DFT code, r²SCAN DFPT Γ-point phonons, permittivity and Born charges with their ground state (8 atoms, 128 k-points, 432-point k-mesh for the density and further k-points of its own for the field's response): 35 s on 16 vCPUs (AMD EPYC).", "pydefect, finite-size charge corrections, 31 runs: 2 to 3 s each on 4 vCPUs, summing to 64 s.", "Its runs, timed or not, include those on the perfect crystal, and any on an element, but not those behind its hull of competing phases."]}}